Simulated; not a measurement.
{"formula": "SrSe2", "space_group": "I4/mcm", "property": "effective masses", "method": {"name": "r²SCAN+rVV10 without spin–orbit coupling or phonons, as the bare bands' conductivity masses, averaged over each edge's carriers at 300 K", "program": "The DFT code and BoltzTraP2 26.3.1", "known_error": "In our tests against HSE06 with spin–orbit coupling, r²SCAN's mean masses were 8% off for the electrons of 12 semiconductors and 13% off for the holes of nine, which were mostly too light."}, "notes": ["A carrier's mass is the harmonic mean over directions.", "The distance to the next band is the least at one k-point, among the states within 0.1 eV of the edge.", "Coordinates of k are in the reciprocal axes of the conventional cell."], "caution": "The crystal's structure or ground state is in some doubt; see the notes after the results.", "structure": {"cell": {"a": 6.425, "c": 7.945}, "sites": [["Sr", "4a", 0, 0, 0.25], ["Se", "8h", 0.1321, 0.6321, 0]], "relaxed_in": "r²SCAN+rVV10", "starting_structure": "a calculated one from the Alexandria database"}, "values": {"electron_mass_mₑ": 0.46, "electron_masses_by_direction_mₑ": {"in the ab plane": 0.33, "along c": 1.7}, "electron_density_of_states_mass_mₑ": 1.8, "effective_density_of_conduction_states_at_300_K_per_cm3": 6.2e+19, "conduction_bottom_at": "near k = (0.26, 0.26, 0)", "distance_to_the_next_conduction_band_eV": 0.73, "hole_mass_mₑ": 0.48, "hole_masses_by_direction_mₑ": {"in the ab plane": 0.34, "along c": 2.1}, "hole_density_of_states_mass_mₑ": 0.61, "effective_density_of_valence_states_at_300_K_per_cm3": 1.2e+19, "valence_top_at": "zone-boundary point k = (0, 0, 1)", "distance_to_the_next_valence_band_eV": 1.19}, "ground_state": {"method": "r²SCAN+rVV10", "program": "dft", "energy_above_hull_meV_per_atom": 6, "magnetic_order": "none"}, "notes_on_the_results": {"notes": ["The remaining notes are on the crystal's structure and ground state.", "Learned potentials relaxed some other structures of this formula and put them higher, and DFT didn't calculate them, so one may still be lower.", "At its size, the gap in r²SCAN+rVV10 is typically 20 to 40% too narrow, by our tests, and can be under half the real one."]}, "run_times": {"this_property": ["r²SCAN+rVV10 single point with band energies (6 atoms, 75 k-points, bands at 40 k-points): 9 s on 4 vCPUs (AMD EPYC).", "r²SCAN+rVV10 single point with band energies, 5 runs (6 atoms, 75 k-points): from 8 s (bands at 239 k-points) to 15 s (bands at 320 k-points) on 16 vCPUs (AMD EPYC), summing to 58 s.", "BoltzTraP2, band interpolation and Boltzmann transport (6 atoms, 3 bands, 759 irreducible k-points): 23 s on 4 vCPUs (Intel Xeon).", "Together these used 18 vCPU-minutes."]}}